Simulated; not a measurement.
{"subject": "A step of wet etching: the Si–C bond of SiF₃–CH₂SiH₃, attacked in water by H₂O₂, as an oxidant, with 3 further water molecules", "context": "The cluster is a free molecule that stands for one site of SiC or SiCO, with no lattice to hold it. The etchant is met in peroxide baths. Clusters and etchants are crossed systematically, so this needn't be a workable etch, and one step's rate isn't a film's etch rate.", "cluster_smiles": "F[Si:1](F)(F)[CH2:2][SiH3]", "etchant_smiles": "[OH:3][OH:4]", "numbered_atoms": "1 is the centre, 2 leaves it, and 3 or an atom like it attacks, and parts from 4. Protons on N, O, S and halogens are free to move, so the names are of the starting forms.", "total_charge": 0, "method": {"search": "A learned potential (OrbMol-v2), with a correction for the solvent that we fitted to DFT, searched at random for the complexes, intermediates and saddles, with protons passing directly or by way of the other molecules. It kept only paths on which the named etchant breaks the named bond, though a water may bind the centre too, and which leave the cluster's other bonds whole. So an attack by another of the molecules, on another bond or on a capping group may be faster. Most of that search ran on a quicker network that we taught to copy the potential, which then refined the lowest. All structures are closed shells, so no path by way of radicals, or of the solid's own electrons and holes, was searched.", "structures_and_vibrations": "B3LYP-D4 in PySCF, in a C-PCM continuum of water with SMD's radii (but at least 2 Å for metals), then converged the lowest candidates, followed each saddle downhill to both its ends by relaxations in short steps, and gave the vibrations, by differences of its forces. Its basis is def2-SVP on H to F, and def2-TZVP on heavier atoms without the main groups' f functions, with diffuse functions on N, chalcogens and halogens. Every structure, vibration and energy here is from DFT or beyond. ", "energies": "Final energies are single points by PySCF, in the def2-TZVPD basis with density fitting, in SMD's continuum of water at 25 °C, with SMD18's radii for Br and I and at least 2 Å for each metal. Elements past Kr have def2's scalar-relativistic core potentials, and there is no other relativity, no spin–orbit coupling and no counterpoise correction. The second continuum is C-PCM, with 1.2 times the van der Waals radii (1.32 Å for H, and at least 2.4 Å for metals) and no surface tensions. The values in a vacuum are on the same structures. There most ions with two or more negative charges don't bind their last electrons, which only the basis holds in. CCSD(T) is a composite estimate of its basis limit in a vacuum, with ωB97M-V's solvation energy added: Hartree–Fock in quadruple zeta, MP2's correlation extrapolated from triple and quadruple zeta (both by PySCF), and Psi4's DLPNO-CCSD(T) less its local MP2 in triple zeta, with its normal cut-offs, but for a tight one on pairs and looser ones on triples. The bases are jun-cc-pV(n+d)Z for H, B to F and Al to Cl, cc-pwCVnZ for the d block, and aug-cc-pwCVnZ less its highest diffuse shell for the heavier p block, with core potentials from Cu on. The d block's outer cores and the heavier p block's d shells are correlated, and other cores are frozen. On 14 small reactions of ours, the local approximation was 0.014 eV (0.6% of their mean size) from canonical CCSD(T) on average, and at most 0.04 eV (3%), and bound every complex a little too weakly.", "charges_and_bond_orders": "Charges, Wiberg's bond orders (both in intrinsic atomic orbitals) and frontier levels are ωB97M-V's in SMD. Atoms are numbered by their lines in that point's own structure, and angles are in degrees.", "free_energies": "A free energy adds to each method's energy the zero-point and thermal terms of a rigid rotor and harmonic oscillator, with Grimme's free-rotor entropy for soft modes, at 1 mol/L. Each state is the lowest arrangement that was found for it, with no symmetry number or entropy of conformers, so values are for one bond. Changes of conformer and of hydrogen bonds, the moves of protons away from an intermediate's centre or within the reactants' and products' complexes, and a metal's uptake of water are all taken to be fast.", "barriers_and_rates": "The barrier is the largest rise in free energy along the path, from the separate reactants, their complex, or any intermediate that is reached before that rise's top. B3LYP-D4, with estimated thermal terms, judges which minima off the path are so reached. But where such a minimum seemed deep enough to raise the barrier, and its way in lay within about 30 kJ/mol of that top, ωB97M-V at 25 °C settles it for all methods. Every method's barrier is along the path that is lowest by ωB97M-V, which needn't be its own lowest. Rates are Eyring's, with no tunnelling or recrossing. The continuum is that of pure water at 25 °C at every temperature, which is a rough stand-in for a hot or concentrated bath, and its own entropy is counted in the energy. Bringing molecules together costs a gas's entropy here, so a barrier from the separate reactants probably grows too fast with temperature, by roughly 15 kJ/mol in 100 K, and these rates give no reliable activation energy."}, "known_errors": "These calculations missed their check against measurements, in every method. On 31 measured rates of molecules in water, ωB97M-V's barriers are 13 kJ/mol (17%) off on average, which is over a hundredfold in rate. It orders 49 of 53 clearly different pairs of molecules' rates rightly, but its differences are about as far off as the measured ones are large. Against 19 etch rates of Si, Ge and their compounds, each taken as one site's barrier, it's 27 kJ/mol (30%) off, and orders only 16 of 21 clear pairs rightly, so it doesn't predict selectivities. Its 22 activation energies are 30 kJ/mol (51%) too low on average. No molecule tested an oxidation, fluoride's attack on Si, or any bond of Si or Ge but Si–O, and nothing tested HfO₂, ZrO₂, a low-k film or any III–V compound but AlN. In our oxidations by peroxides, ωB97M-V is on average 14 kJ/mol (about 12% of the barrier) above CCSD(T) at 100 highest saddles whose O–O is over 1.7 Å, by up to 49, but on average level with it at 292 shorter ones. So a barrier with a long O–O is probably too high, and its choice between two mechanisms with unlike O–O lengths is unreliable. The products' complex is the lowest oxidised form that was found, which may lie further steps beyond the last saddle. In our own tests, three new searches in place of the one, with an earlier and less thorough way of following them up, moved 102 barriers by 4 kJ/mol (6%) on average, 13 of them by over 10, and by at most 26. Converging and vibrating the structures again in a triple-zeta basis on every atom moved 21 smaller cases' barriers by 1.2 kJ/mol (1.4%) on average, and by at most 4. The forces leave out the grid's response. Adding it, on a finer grid, moved 34 structures' free energies by 0.3 kJ/mol on average (0.4% of a typical barrier), and by at most 3.", "separate_reactants": {"about": "The zero of every level is the cluster alone at 1 mol/L, and the etchant together with its waters at 1 mol/L, each in the continuum.", "cluster": {"centre": "Si2", "centre's_charge": 2.04, "centre's_neighbours": [{"atoms": "Si2–C5", "group": "CH₂(Si), which leaves", "length_ang": 1.812, "bond_order": 0.83, "charge": -1.17}, {"atoms": "Si2–F1", "group": "F", "length_ang": 1.598, "bond_order": 0.65, "charge": -0.57, "hydrogen_bonds_accepted": 0, "angle_from_the_leaving_atom": 113}, {"atoms": "Si2–F3", "group": "F", "length_ang": 1.598, "bond_order": 0.65, "charge": -0.57, "hydrogen_bonds_accepted": 0, "angle_from_the_leaving_atom": 113}, {"atoms": "Si2–F4", "group": "F", "length_ang": 1.598, "bond_order": 0.66, "charge": -0.57, "hydrogen_bonds_accepted": 0, "angle_from_the_leaving_atom": 114}], "highest_filled_eV": -11.621, "lowest_empty_eV": 0.844}, "etchant_with_its_waters": {"molecules": "H₂O₂ + 3 H₂O", "highest_filled_eV": -10.452}}, "mechanism": "oxidation in several steps", "lowest_path_found": [{"point": "the reactants' complex", "molecules": "Si₂CH₅F₃ + H₂O₂ + 3 H₂O", "free_energy_at_25_C_kJ_per_mol": {"ωB97M-V": 31.3, "PBE0-D3(BJ)": 34.1, "r²SCAN-D4": 30.6, "LC-ωPBE-D3(BJ)": 34.6, "CCSD(T)": 35.7, "ωB97M-V in C-PCM": 35.8}, "energy_without_thermal_terms_by_ωB97M-V_kJ_per_mol": -21.2, "centre": "Si2", "centre's_charge": 2.01, "centre's_neighbours": [{"atoms": "Si2–C5", "group": "CH₂(Si), which leaves", "length_ang": 1.815, "bond_order": 0.83, "charge": -1.15}, {"atoms": "Si2–F1", "group": "F", "length_ang": 1.596, "bond_order": 0.66, "charge": -0.57, "hydrogen_bonds_accepted": 0, "angle_from_the_leaving_atom": 116}, {"atoms": "Si2–F3", "group": "F", "length_ang": 1.599, "bond_order": 0.65, "charge": -0.57, "hydrogen_bonds_accepted": 0, "angle_from_the_leaving_atom": 116}, {"atoms": "Si2–F4", "group": "F", "length_ang": 1.608, "bond_order": 0.64, "charge": -0.58, "hydrogen_bonds_accepted": 0, "angle_from_the_leaving_atom": 110}]}, {"point": "saddle 1", "what": "Between the two ends of its descents, Si2–O8 forms and H18 moves from O8 to O9.", "unstable_mode_per_cm": "212i", "that_mode_mostly_changes": ["O8–H18", "O9–H18"], "free_energy_at_25_C_kJ_per_mol": {"ωB97M-V": 45.8, "PBE0-D3(BJ)": 44.5, "r²SCAN-D4": 33.5, "LC-ωPBE-D3(BJ)": 45.1, "CCSD(T)": 58.0, "ωB97M-V in C-PCM": 50.3}, "energy_without_thermal_terms_by_ωB97M-V_kJ_per_mol": -7.4, "note": "By ωB97M-V, with the thermal terms, it lies under a neighbouring minimum, and so is no barrier from that side.", "centre": "Si2", "centre's_charge": 1.92, "centre's_neighbours": [{"atoms": "Si2–C5", "group": "CH₂(Si), which leaves", "length_ang": 1.852, "bond_order": 0.77, "charge": -1.14}, {"atoms": "Si2–F1", "group": "F", "length_ang": 1.641, "bond_order": 0.6, "charge": -0.59, "hydrogen_bonds_accepted": 0, "angle_from_the_leaving_atom": 121}, {"atoms": "Si2–F3", "group": "F", "length_ang": 1.687, "bond_order": 0.53, "charge": -0.64, "hydrogen_bonds_accepted": 0, "angle_from_the_leaving_atom": 96}, {"atoms": "Si2–F4", "group": "F", "length_ang": 1.644, "bond_order": 0.58, "charge": -0.6, "hydrogen_bonds_accepted": 0, "angle_from_the_leaving_atom": 121}, {"atoms": "Si2–O8", "group": "O(O)", "length_ang": 1.878, "bond_order": 0.43, "charge": -0.46, "hydrogen_bonds_accepted": 1, "angle_from_the_leaving_atom": 93}], "other_changing_bonds": [{"atoms": "O8–H18", "length_ang": 1.271, "bond_order": 0.36}, {"atoms": "O9–H18", "length_ang": 1.149, "bond_order": 0.48}]}, {"point": "intermediate 1", "what": "an adduct", "molecules": "Si₂CH₆O₂F₃⁻ + H₃O⁺ + 2 H₂O", "free_energy_at_25_C_kJ_per_mol": {"ωB97M-V": 50.7, "PBE0-D3(BJ)": 49.4, "r²SCAN-D4": 38.4, "LC-ωPBE-D3(BJ)": 50.7, "CCSD(T)": 63.8, "ωB97M-V in C-PCM": 59.6}, "energy_without_thermal_terms_by_ωB97M-V_kJ_per_mol": -10.6, "centre": "Si2", "centre's_charge": 1.92, "centre's_neighbours": [{"atoms": "Si2–C5", "group": "CH₂(Si), which leaves", "length_ang": 1.865, "bond_order": 0.76, "charge": -1.13}, {"atoms": "Si2–F1", "group": "F", "length_ang": 1.638, "bond_order": 0.61, "charge": -0.59, "hydrogen_bonds_accepted": 0, "angle_from_the_leaving_atom": 125}, {"atoms": "Si2–F3", "group": "F", "length_ang": 1.696, "bond_order": 0.52, "charge": -0.65, "hydrogen_bonds_accepted": 0, "angle_from_the_leaving_atom": 94}, {"atoms": "Si2–F4", "group": "F", "length_ang": 1.652, "bond_order": 0.58, "charge": -0.59, "hydrogen_bonds_accepted": 1, "angle_from_the_leaving_atom": 121}, {"atoms": "Si2–O8", "group": "O(O)", "length_ang": 1.834, "bond_order": 0.47, "charge": -0.5, "hydrogen_bonds_accepted": 1, "angle_from_the_leaving_atom": 88}]}, {"point": "saddle 2", "what": "Between the two ends of its descents, Si2–O8 forms, C5–O7 forms, Si2–C5 breaks, O7–O8 breaks and H18 moves from O11 to O8.", "unstable_mode_per_cm": "514i", "that_mode_mostly_changes": ["O7–O8", "C5–O7"], "free_energy_at_25_C_kJ_per_mol": {"ωB97M-V": 132.3, "PBE0-D3(BJ)": 115.4, "r²SCAN-D4": 74.1, "LC-ωPBE-D3(BJ)": 154.3, "CCSD(T)": 128.6, "ωB97M-V in C-PCM": 137.8}, "energy_without_thermal_terms_by_ωB97M-V_kJ_per_mol": 76.4, "centre": "Si2", "centre's_charge": 1.98, "centre's_neighbours": [{"atoms": "Si2–C5", "group": "CH₂(Si), which leaves", "length_ang": 2.019, "bond_order": 0.51, "charge": -1.01}, {"atoms": "Si2–F1", "group": "F", "length_ang": 1.633, "bond_order": 0.6, "charge": -0.6, "hydrogen_bonds_accepted": 0, "angle_from_the_leaving_atom": 92}, {"atoms": "Si2–F3", "group": "F", "length_ang": 1.63, "bond_order": 0.59, "charge": -0.6, "hydrogen_bonds_accepted": 0, "angle_from_the_leaving_atom": 95}, {"atoms": "Si2–F4", "group": "F", "length_ang": 1.654, "bond_order": 0.58, "charge": -0.61, "hydrogen_bonds_accepted": 0, "angle_from_the_leaving_atom": 168}, {"atoms": "Si2–O7", "group": "O(O)", "length_ang": 1.68, "bond_order": 0.64, "charge": -0.51, "hydrogen_bonds_accepted": 0, "angle_from_the_leaving_atom": 73}, {"atoms": "Si2–O8", "group": "OH₂(O)", "length_ang": 2.927, "bond_order": 0, "charge": -0.42, "hydrogen_bonds_accepted": 0, "angle_from_the_leaving_atom": 104}], "other_changing_bonds": [{"atoms": "C5–O7", "length_ang": 2.225, "bond_order": 0.25}, {"atoms": "O7–O8", "length_ang": 1.701, "bond_order": 0.67}, {"atoms": "O8–H18", "length_ang": 1.04, "bond_order": 0.63}, {"atoms": "O11–H18", "length_ang": 1.508, "bond_order": 0.2}]}, {"point": "the products' complex", "molecules": "Si₂CH₆O₂F₃⁻ + H₃O⁺ + 2 H₂O", "free_energy_at_25_C_kJ_per_mol": {"ωB97M-V": -281.1, "PBE0-D3(BJ)": -278.8, "r²SCAN-D4": -289.8, "LC-ωPBE-D3(BJ)": -283.7, "CCSD(T)": -274.2, "ωB97M-V in C-PCM": -276.2}, "energy_without_thermal_terms_by_ωB97M-V_kJ_per_mol": -347.4, "centre": "Si2", "centre's_charge": 1.99, "centre's_neighbours": [{"atoms": "Si2–C5", "group": "CH₂(O)(Si), which leaves", "length_ang": 2.812, "bond_order": 0, "charge": -0.42}, {"atoms": "Si2–F1", "group": "F", "length_ang": 1.689, "bond_order": 0.51, "charge": -0.65, "hydrogen_bonds_accepted": 0}, {"atoms": "Si2–F3", "group": "F", "length_ang": 1.701, "bond_order": 0.51, "charge": -0.65, "hydrogen_bonds_accepted": 0}, {"atoms": "Si2–F4", "group": "F", "length_ang": 1.644, "bond_order": 0.59, "charge": -0.6, "hydrogen_bonds_accepted": 0}, {"atoms": "Si2–O7", "group": "O(C)", "length_ang": 1.675, "bond_order": 0.66, "charge": -0.72, "hydrogen_bonds_accepted": 1}, {"atoms": "Si2–O10", "group": "OH", "length_ang": 1.681, "bond_order": 0.67, "charge": -0.88, "hydrogen_bonds_accepted": 1}]}], "barrier": {"at_25_C_kJ_per_mol": {"ωB97M-V": 132.3, "PBE0-D3(BJ)": 115.4, "r²SCAN-D4": 74.1, "LC-ωPBE-D3(BJ)": 154.3, "CCSD(T)": 128.6, "ωB97M-V in C-PCM": 137.8}, "range_over_the_methods_kJ_per_mol": 80.2, "that_range_as_percent_of_ωB97M-V's_barrier": 61, "by_ωB97M-V_it_runs": "from the separate reactants to saddle 2", "its_parts_by_ωB97M-V_kJ_per_mol": {"energy_in_a_vacuum": 66.9, "the_continuum": 9.5, "zero_point_energy": 2.2, "thermal_enthalpy": -1.9, "minus_T_times_entropy": 55.7}, "the_same_rise_by_the_structures'_B3LYP-D4_kJ_per_mol": 113.6}, "rates": [{"celsius": 25, "barrier_by_ωB97M-V_kJ_per_mol": 132.3, "log10_of_the_rate_per_second_with_1_mol_per_L_of_etchant": {"ωB97M-V": -10.4, "PBE0-D3(BJ)": -7.4, "r²SCAN-D4": -0.2, "LC-ωPBE-D3(BJ)": -14.2, "CCSD(T)": -9.7, "ωB97M-V in C-PCM": -11.3}, "log10_of_the_dilute_rate_constant_from_the_separate_reactants_by_ωB97M-V_L_per_mol_s": -10.4}, {"celsius": 80, "barrier_by_ωB97M-V_kJ_per_mol": 142.9, "log10_of_the_rate_per_second_with_1_mol_per_L_of_etchant": {"ωB97M-V": -8.3, "PBE0-D3(BJ)": -5.8, "r²SCAN-D4": 0.3, "LC-ωPBE-D3(BJ)": -11.5, "CCSD(T)": -7.7, "ωB97M-V in C-PCM": -9.1}}], "other_minima": [{"point": "intermediate 2", "what": "an adduct", "molecules": "Si₂CH₇OF₃ + H₂O₂ + 2 H₂O", "free_energy_at_25_C_kJ_per_mol": {"ωB97M-V": 33.6, "PBE0-D3(BJ)": 33.5, "r²SCAN-D4": 28.1, "LC-ωPBE-D3(BJ)": 31.0, "CCSD(T)": 45.6, "ωB97M-V in C-PCM": 40.9}, "energy_without_thermal_terms_by_ωB97M-V_kJ_per_mol": -24.9, "centre": "Si2", "centre's_charge": 1.94, "centre's_neighbours": [{"atoms": "Si2–C5", "group": "CH₂(Si), which leaves", "length_ang": 1.857, "bond_order": 0.77, "charge": -1.14}, {"atoms": "Si2–F1", "group": "F", "length_ang": 1.694, "bond_order": 0.51, "charge": -0.65, "hydrogen_bonds_accepted": 0, "angle_from_the_leaving_atom": 95}, {"atoms": "Si2–F3", "group": "F", "length_ang": 1.731, "bond_order": 0.47, "charge": -0.62, "hydrogen_bonds_accepted": 1, "angle_from_the_leaving_atom": 94}, {"atoms": "Si2–F4", "group": "F", "length_ang": 1.639, "bond_order": 0.62, "charge": -0.59, "hydrogen_bonds_accepted": 0, "angle_from_the_leaving_atom": 121}, {"atoms": "Si2–O11", "group": "OH₂", "length_ang": 1.738, "bond_order": 0.56, "charge": -0.72, "hydrogen_bonds_accepted": 0, "angle_from_the_leaving_atom": 121}], "imaginary_modes_counted_as_real_per_cm": ["57i"]}], "net_reaction": {"about": "That bond's reaction with the neutral reagent, between separate molecules in the continuum with no explicit water, each at 1 mol/L but for water, which is pure. The path's own products may differ from these, as by taking up water. Against eight measured equilibria, ωB97M-V's net reactions are 28 kJ/mol (109%) too favourable for the four in which HF replaces a borate's OH, and 6 (47%) off on average for the rest.", "smiles": "F[Si](F)(F)C[SiH3] + OO >> F[Si](F)(F)OC[SiH3] + O", "free_energy_at_25_C_kJ_per_mol": {"ωB97M-V": -290.3, "PBE0-D3(BJ)": -282.9, "r²SCAN-D4": -286.9, "LC-ωPBE-D3(BJ)": -287.0, "CCSD(T)": -300.7, "ωB97M-V in C-PCM": -293.1}, "energy_without_thermal_terms_by_ωB97M-V_kJ_per_mol": -305.4}, "other_saddles_or_held_points": {"about": "These are the structures' own B3LYP-D4 energies, with no thermal terms, above the reactants' complex. None is on the paths above.", "list": [{"between": ["intermediate 2", "an adduct"], "is_a_saddle": true, "energy_kJ_per_mol": 2.9, "changing_bonds_ang": ["O–H 1.17", "O–H 1.24"]}, {"between": ["the reactants' complex", "intermediate 2"], "is_a_saddle": true, "energy_kJ_per_mol": 8.5, "changing_bonds_ang": ["Si–O 2.27"]}, {"between": ["intermediate 2", "intermediate 1"], "is_a_saddle": true, "energy_kJ_per_mol": 52.8, "changing_bonds_ang": ["Si–O 2.63", "O–H 1.47", "O–H 1.05"]}, {"between": ["intermediate 2", "an adduct"], "is_a_saddle": true, "energy_kJ_per_mol": 80.3, "changing_bonds_ang": ["O–H 1.87"]}, {"between": ["the products' complex", "an adduct"], "is_a_saddle": true, "energy_kJ_per_mol": 86.7, "changing_bonds_ang": ["Si–C 2.00", "C–O 2.22", "O–O 1.70"]}]}, "starts_in_the_search": 8258, "series": ["Si–CH₂SiH₃, with OH or F on the centre, in which what changes is the number of F groups on the centre", "SiF₃ bound to a bridging C, in which what changes is the group that leaves", "SiF–CH₂SiH₃, with F or CH₂SiH₃ on the centre, in which what changes is the number of CH₂SiH₃ groups on the centre", "SiF₃ bound to SiH₃ through a bridge, in which what changes is the bridge", "SiF₃–CH₂SiH₃ with each etchant"], "structures_ang": {"the separate cluster": ["F 0.192 -0.428 2.384", "Si 0.651 -1.024 0.973", "F -0.305 -2.278 0.713", "F 2.100 -1.648 1.229", "C 0.609 0.200 -0.362", "Si -1.062 0.958 -0.806", "H 1.299 1.018 -0.084", "H 1.024 -0.279 -1.268", "H -1.998 -0.102 -1.254", "H -1.639 1.645 0.375", "H -0.871 1.939 -1.900"], "the reactants' complex": ["F -2.497 0.537 1.882", "Si -1.989 -0.889 1.373", "F -2.956 -1.356 0.188", "F -2.398 -1.875 2.577", "C -0.212 -1.042 1.040", "Si 0.353 -2.540 0.047", "O -1.777 0.987 -0.892", "O -1.538 2.387 -0.642", "O 0.356 0.474 -2.444", "O 0.588 2.382 1.032", "O 2.355 0.939 -0.570", "H 0.301 -1.063 2.018", "H 0.127 -0.142 0.508", "H -0.050 -3.797 0.724", "H 1.831 -2.505 -0.076", "H -0.247 -2.514 -1.309", "H -1.030 0.746 -1.509", "H -0.785 2.381 0.013", "H 0.401 -0.441 -2.759", "H 1.114 0.572 -1.822", "H 0.925 3.282 1.160", "H 1.283 1.919 0.510", "H 3.132 1.411 -0.911", "H 2.713 0.147 -0.138"], "saddle 1": ["F -1.410 -0.288 1.173", "Si 0.159 -0.766 1.213", "F 0.013 -1.186 2.840", "F 1.293 0.359 1.600", "C 0.646 -2.450 0.615", "Si 2.493 -2.764 0.648", "O -0.509 -0.453 -1.509", "O 0.383 0.008 -0.483", "O 0.880 2.321 -0.987", "O -1.423 3.454 -0.978", "O -2.733 1.052 -0.958", "H 0.309 -2.603 -0.421", "H 0.173 -3.218 1.249", "H 2.798 -4.140 0.174", "H 3.034 -2.622 2.025", "H 3.214 -1.805 -0.229", "H -1.334 0.077 -1.351", "H 0.656 1.227 -0.719", "H -0.007 2.837 -0.947", "H 1.466 2.695 -0.307", "H -2.006 2.657 -0.936", "H -1.617 3.963 -0.175", "H -2.932 0.724 -0.065", "H -3.546 0.922 -1.473"], "intermediate 1": ["F 2.925 0.059 1.762", "Si 1.836 0.691 0.713", "F 2.935 1.915 0.300", "F 1.968 0.072 -0.812", "C 0.477 1.889 1.155", "Si -0.518 2.496 -0.314", "O 1.174 -2.012 0.928", "O 0.686 -0.671 1.146", "O -1.776 -0.861 1.154", "O -2.236 -1.557 -1.215", "O 0.377 -2.063 -1.719", "H 0.932 2.778 1.622", "H -0.233 1.458 1.877", "H 0.349 3.205 -1.290", "H -1.174 1.367 -1.021", "H -1.580 3.438 0.128", "H 0.903 -2.185 -0.008", "H -2.551 -0.804 -1.740", "H -2.031 -1.579 1.759", "H -0.710 -0.759 1.181", "H -2.026 -1.152 0.176", "H -1.315 -1.740 -1.534", "H 0.676 -2.719 -2.368", "H 0.913 -1.266 -1.879"], "saddle 2": ["F -3.822 0.022 0.477", "Si -2.339 -0.008 -0.207", "F -2.362 -0.939 -1.545", "F -2.609 1.398 -1.035", "C -1.724 -1.492 1.017", "Si 0.028 -2.126 1.027", "O -0.871 0.483 0.446", "O -0.219 1.996 0.027", "O 2.637 0.113 -1.277", "O 2.070 1.416 1.177", "O 0.557 1.484 -2.340", "H -2.064 -1.247 2.033", "H -2.400 -2.254 0.587", "H 0.615 -2.123 -0.339", "H 0.076 -3.533 1.519", "H 0.898 -1.318 1.919", "H 1.967 0.813 1.932", "H 0.034 1.824 -0.967", "H 0.649 1.865 0.527", "H 2.531 0.501 -0.381", "H 2.655 2.127 1.487", "H 2.406 -0.822 -1.168", "H -0.047 0.906 -2.833", "H 1.330 0.911 -2.085"], "the products' complex": ["F 1.172 1.948 0.325", "Si 1.091 1.195 -1.184", "F 1.064 0.465 -2.721", "F 1.579 2.597 -1.892", "C -1.498 0.265 -1.768", "Si -1.500 -1.599 -1.435", "O -0.547 0.952 -0.935", "O -0.292 -0.796 2.655", "O -1.519 1.056 1.534", "O 2.234 0.082 -0.652", "O 2.062 -0.959 1.808", "H -2.492 0.679 -1.534", "H -1.304 0.467 -2.832", "H -0.163 -2.181 -1.706", "H -2.509 -2.253 -2.310", "H -1.848 -1.857 -0.015", "H -1.127 1.108 0.615", "H -0.808 0.020 2.200", "H -0.271 -0.646 3.617", "H -1.332 1.912 1.950", "H 2.152 -0.553 0.902", "H 2.469 -0.590 -1.308", "H 0.704 -0.836 2.309", "H 2.684 -0.476 2.375"], "intermediate 2": ["F 0.842 -0.685 -2.473", "Si 1.296 -0.505 -0.851", "F 1.628 -0.584 0.846", "F 2.604 -1.459 -1.103", "C 1.425 1.346 -0.922", "Si -0.209 2.240 -0.716", "O -0.353 0.672 3.188", "O 1.047 0.920 2.982", "O -1.098 -1.652 1.877", "O -2.107 -1.856 -2.059", "O -0.210 -1.272 -0.446", "H 2.108 1.720 -0.144", "H 1.826 1.646 -1.905", "H -0.816 1.958 0.611", "H -1.182 1.818 -1.757", "H -0.022 3.710 -0.827", "H -0.782 1.393 2.689", "H 1.253 0.376 2.183", "H -0.841 -0.866 2.416", "H -0.680 -2.413 2.311", "H -1.845 -2.491 -2.746", "H -2.415 -1.074 -2.546", "H -0.930 -1.498 -1.138", "H -0.541 -1.443 0.529"]}, "run_times": ["search by a learned potential (OrbMol-v2) plus a model of solvation (24 atoms): 645 s on 32 vCPUs (AMD EPYC).", "convergence of saddles, with the descents to their ends, by B3LYP-D4 in C-PCM water, in PySCF, 9 runs (24 atoms): 424 to 1,146 s each on 8 vCPUs (AMD EPYC, Intel Xeon).", "relaxation of the lowest candidates by B3LYP-D4 in C-PCM water, in PySCF, 5 runs (24 atoms): 318 to 479 s each on 8 vCPUs (AMD EPYC, Intel Xeon).", "vibrations by B3LYP-D4 in C-PCM water, in PySCF, 8 runs (24 atoms): 552 to 868 s each on 16 vCPUs (AMD EPYC).", "def2-TZVPD single points in PySCF, in four functionals in SMD water, and in ωB97M-V also in C-PCM and a vacuum, 14 runs (3 to 24 atoms): 18 to 996 s each on 4 vCPUs (AMD EPYC, Intel Xeon).", "search by a learned potential (OrbMol-v2) plus a model of solvation, 3 runs (11 to 13 atoms): 21 to 121 s each on 16 vCPUs (AMD EPYC, Intel Xeon).", "relaxation of the lowest candidates by B3LYP-D4 in C-PCM water, in PySCF, 5 runs (3 to 13 atoms): 17 to 149 s each on 4 vCPUs (AMD EPYC).", "vibrations by B3LYP-D4 in C-PCM water, in PySCF, 5 runs (3 to 13 atoms): 7 to 225 s each on 4 vCPUs (AMD EPYC, Intel Xeon).", "search by a learned potential (OrbMol-v2) plus a model of solvation, 2 runs (3 to 4 atoms): 10 to 60 s each on 4 vCPUs (AMD EPYC)."]}